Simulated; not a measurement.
{"step": "Al(N(CH3)2)2(Me-amd)* → Al(N(CH3)2)2* + Me-amd*", "abbreviations": {"Me-amd": "N,N'-dimethylacetamidinate, C4H9N2"}, "face": "CoAl(110)", "about": "Part of a network of reactions for the thermal atomic layer deposition of CoAl on itself. The slab was cut from the crystal at rev-vdW-DF2's lattice (a = 2.839 Å), and is 6.2 Å thick, with its lowest 50% of atoms held and Al and Co outermost. It's the face that NiAl and RhAl have lowest in rev-vdW-DF2, and its surface energy is 5% above that of CoAl's own lowest, (210), at the middle of the film's range of chemical potentials. In rev-vdW-DF2's tests of this slab with Cl, CO and an adatom, a finer k-mesh than the energies' moved an energy of adsorption by up to 0.02 eV (0.8%), a wider cell (where the site was the same) by 0.006 eV (0.3%), and more held layers by 0.04 eV (1.9%), where the percentages are of those energies' mean size. The clean slab has no moment in rev-vdW-DF2, but r²SCAN+rVV10 has a magnetic state that is 41 meV an atom lower, which isn't used.", "method": "Plane-wave PAW DFT in our DFT code. rev-vdW-DF2 made the structures and vibrations, from starts that learned potentials proposed, and r²SCAN+rVV10, optB88-vdW and RPBE are single points on those structures. optB88-vdW is close kin to rev-vdW-DF2, so their agreement shows little, and RPBE has no dispersion, so it binds large fragments too weakly. A star marks what is adsorbed. Each fragment is alone in its cell on a clean face, where a film that grows is crowded and rough. Energies are electronic, with no zero-point energy unless they say so. The slab is Al56Co56, with its lowest 56 atoms held, in a cell of 1.60 nm² by 25 Å, with a dipole correction. Its k-mesh is 2×2 shifted for structures and 2×2 shifted for energies, which are extrapolated from a Gaussian smearing of 0.2 eV. Each energy had a search for lower electronic states. rev-vdW-DF2's also tested for a magnet, and the other methods have spin only where it found one. Wavenumbers are with the slab held still, so by the reduced mass the stretch of a bond to one of its atoms is too low, by up to about half where that atom is much the lighter. Reactants and products are each at their lowest found, and apart, from runs that aren't among those timed here. Free molecules and solids were relaxed in rev-vdW-DF2 too, in cells and meshes of their own, and each method has one cutoff for them and the slab. Atoms count as bonded within 1.22 times the sum of their covalent radii plus 0.1 Å, and hollows of different stacking aren't told apart.", "search": "The learned potential PET-MAD began 32 scans, and refined the lowest, which it also tried at 24 other places. Another learned potential climbed from 32 copies of the lowest tops. DFT tried 3 of the lowest paths, and a lower one may exist. Moves between sites and conformers are taken to be faster than the step. One calculator jumped between all these structures, which is the likely cause of any warning on its trajectory's energy.", "known_errors": ["Against 15 barriers of small molecules on Ru, Rh, Ir and NiAl, derived from measurements (three are those of functionals that match molecular beams, one of them RPBE), the mean absolute error was 0.41 eV (46% of the mean size) in rev-vdW-DF2, 0.50 (55%) in r²SCAN+rVV10, 0.35 (39%) in optB88-vdW and 0.16 (18%) in RPBE. On average rev-vdW-DF2 put the 7 from the gas 0.56 eV (77%) too low, the 5 splittings on the surface 0.29 eV (31%) too low and the 3 recombinations 0.28 eV (22%) too high. In rev-vdW-DF2, 29 differences between them of over 0.2 eV (0.87 on average) were 58% off, and 86% had the right sign. So rev-vdW-DF2 missed our pass mark (0.2 eV and 25%, with differences under 50% off and 85% right in sign). RPBE met it. Trends between faces are barely tested. No measured case had a halogen, a precursor or a large ligand, or was on Mo or a silicide.", "In all 26 whole reactions that were checked against tabulated enthalpies (of metal halides, carbonyls and RuO₄), all four methods put the way from the gaseous precursor to the film too far uphill, by a mean 1.6 to 1.9 eV a molecule (47% to 57% of the mean size). Their spread doesn't show this error, and how it's shared among the steps is unknown.", "A random 162 steps were searched again on PET-MAD alone, about three times as hard and from another seed. In rev-vdW-DF2 its top was over 0.1 eV lower (about 14% of a typical barrier) in 24, and that much higher in 11. Only 10 of the lower ones were converged saddles that lead to the products, and those were at most 0.5 eV lower.", "As a test of the program alone, VASP made r²SCAN+rVV10 single points on the same structures for 1099 steps of smaller fragments without spin. Its barriers differed from our DFT code's by a mean 0.004 eV (0.6% of their mean size), and by at most 0.03."], "outcome": "The top is a saddle that was converged on DFT's forces, with a negative curvature along its mode. DFT relaxations from its two sides gave the structures before and after it. Those could stop at 0.05 eV/Å, so either may be a shelf and no true minimum.", "top_above_the_reactants_eV": {"r²SCAN+rVV10": 0.19, "optB88-vdW": 0.39, "RPBE": 0.36}, "top_above_the_free_molecule_eV": {"r²SCAN+rVV10": -2.28, "optB88-vdW": -1.87, "RPBE": 0.67, "signs": "differ, but only by RPBE's"}, "reaction_energy_eV": {"rev-vdW-DF2": -0.55, "r²SCAN+rVV10": -0.52, "optB88-vdW": -0.45, "RPBE": -0.79, "range": "0.34 eV, 59% of their mean size (0.10 eV without RPBE)", "signs": "agree"}, "rates": {"about": "By transition-state theory, at kT/h over the highest in free energy of the top and the two sides, with no tunnelling, diffusion or count of equivalent paths. Where two fragments meet, a constant is per site, and is to be multiplied by both coverages. The adsorbate's atoms vibrate harmonically on a rigid slab, with imaginary modes and those under 50 cm⁻¹ raised to that, which understates the entropy of what is loosely bound.", "°C": [200, 300, 400], "forward": {"rev-vdW-DF2_zero_point_change_to_the_top_eV": -0.02, "rev-vdW-DF2_prefactor_over_the_top_at_300_°C_per_s": "3.9e+12", "log10_rate_constant_per_s": {"rev-vdW-DF2": [9.5, 10.1, 10.4], "r²SCAN+rVV10": [10.8, 11.1, 11.4], "optB88-vdW": [8.7, 9.4, 9.9], "RPBE": [9.0, 9.6, 10.1], "range": [2.1, 1.7, 1.5], "range_without_RPBE": [2.1, 1.7, 1.5]}}, "backward": {"rev-vdW-DF2_zero_point_change_to_the_top_eV": -0.02, "rev-vdW-DF2_prefactor_over_the_top_at_300_°C_per_s": "9.8e+11", "log10_rate_constant_per_s": {"rev-vdW-DF2": [3.0, 4.6, 5.7], "r²SCAN+rVV10": [4.6, 5.9, 6.8], "optB88-vdW": [3.3, 4.8, 5.9], "RPBE": [0.0, 2.1, 3.5], "range": [4.6, 3.8, 3.3], "range_without_RPBE": [1.6, 1.3, 1.1]}}, "from_the_gas": {"about": "Of an ideal gas that is trapped at every collision, and then either leaves or takes this step, on 15 sites a nm².", "collisions_per_site_and_s_at_10_Pa": [5700.0, 5200.0, 4800.0], "log10_chance_per_collision": {"rev-vdW-DF2": [0.0, 0.0, 0.0], "r²SCAN+rVV10": [0.0, 0.0, 0.0], "optB88-vdW": [0.0, 0.0, 0.0], "RPBE": [-17.1, -15.7, -14.7], "range": [17.1, 15.7, 14.7], "range_without_RPBE": [0.0, 0.0, 0.0]}}}, "in_rev-vdW-DF2": {"apart": {"Al(N(CH3)2)2(Me-amd)*": "Al to 2 Al and 1 Co; N to 1 Al (×2); N to 1 Co", "Al(N(CH3)2)2*": "Al to 2 Al and 2 Co; N to 1 Al (×2)", "Me-amd*": "N to 1 Co (×2)"}, "along_the_path": {"before": {"eV_against_the_top_on_the_structures_mesh": -0.11, "parting_Al1–N24_Å": 2.08, "bonded": "Al to 1 Al and 2 Co; N to 1 Co (×2); N to 1 Al"}, "top": {"eV_against_the_top_on_the_structures_mesh": 0.0, "parting_Al1–N24_Å": 2.64, "bonded": "Al to 2 Al and 2 Co; N to 1 Co (×2); N to 1 Al"}, "after": {"eV_against_the_top_on_the_structures_mesh": -0.9, "parting_Al1–N24_Å": 4.53, "bonded": "Al to 2 Al and 2 Co; N to 1 Co (×3)"}}, "at_the_top": {"bonds_to_the_slab_Å": {"Al1–Co(s)": [2.35, 2.67], "Al1–Al(s)": [2.72, 3.11], "N15–Co(s)": [2.22], "N24–Al(s)": [2.08], "N30–Co(s)": [1.98]}, "own_bonds_Å": {"Al1–N6": 1.82, "C2–N6": 1.45, "N6–C7": 1.45, "Al1–N15": 1.94, "C11–N15": 1.48, "N15–C16": 1.48, "C20–N24": 1.47, "N24–C25": 1.36, "C25–C26": 1.5, "C25–N30": 1.32, "N30–C31": 1.47}, "bader_charge_e": -0.16, "bader_charges_e": {"Al1": 2.09, "C2": 0.34, "N6": -1.39, "C7": 0.36, "C11": 0.32, "N15": -1.27, "C16": 0.26, "C20": 0.32, "N24": -1.33, "C25": 0.98, "C26": 0.02, "N30": -1.15}, "work_function_eV": {"clean": 5.01, "with_it": 3.89}, "d_band_centre_of_the_bonded_atoms_when_clean_eV": -0.72, "largest_move_of_a_slab_atom_Å": 0.25, "wavenumbers_cm-1": "79i 60 66 69 87 93 99 114 125 135 155 165 172 180 197 209 211 224 245 246 257 272 277 286 307 310 342 376 394 401 435 461 521 526 553 610 615 792 880 950 966 993 1003 1013 1050 1052 1066 1078 1079 1086 1087 1112 1116 1120 1125 1155 1188 1245 1322 1340 1346 1382 1387 1388 1397 1401 1405 1409 1411 1414 1419 1425 1427 1429 1436 1441 1449 1453 1456 1468 1489 2714 2818 2835 2837 2848 2860 2868 2905 2912 2914 2919 2939 2945 2961 2975 2979 2993 2996 3006 3076 3089", "structure_Å": "Al1 0.00 0.00 1.99; C2 1.90 1.36 3.68; H3 1.66 2.34 4.14; H4 2.69 0.90 4.32; H5 2.34 1.55 2.69; N6 0.73 0.51 3.58; C7 0.13 0.28 4.87; H8 -0.23 1.23 5.34; H9 0.84 -0.17 5.59; H10 -0.74 -0.40 4.80; C11 -2.68 -1.44 2.88; H12 -3.75 -1.26 2.71; H13 -2.46 -2.44 2.49; H14 -2.51 -1.43 3.97; N15 -1.88 -0.40 2.20; C16 -2.43 0.88 2.71; H17 -2.44 0.88 3.82; H18 -1.84 1.75 2.39; H19 -3.47 1.06 2.36; C20 -0.02 -3.24 2.86; H21 -0.86 -3.56 2.23; H22 -0.42 -2.66 3.71; H23 0.44 -4.16 3.24; N24 0.93 -2.47 2.04; C25 2.15 -2.28 2.61; C26 2.35 -2.38 4.10; H27 3.06 -3.19 4.33; H28 1.42 -2.57 4.63; H29 2.78 -1.45 4.49; N30 3.18 -2.02 1.82; C31 4.44 -1.64 2.47; H32 4.29 -0.94 3.31; H33 5.00 -2.52 2.82; H34 5.10 -1.10 1.75; Al(s) -1.58 1.64 -0.12; Al(s) 0.75 -1.79 0.08; Co(s) -1.64 -0.83 0.05; Co(s) 0.70 0.71 -0.14; Co(s) 3.17 -2.49 -0.10"}}, "notes": ["Whatever has over nine atoms other than H is in a wider cell than the rest. Each energy is taken against its own cell's clean slab.", "In RPBE the reactant lies above the free molecule at this structure, so that method's rates here mean little.", "No barrier was sought between the gas and its adsorbed state."], "doubts": ["Some of these results are doubtful; see the notes after them."], "notes_on_the_results": {"doubts": ["The top had the program's warning on its electronic state: unconfirmed nonmagnetic state."]}, "run_times": ["a search for a fragment's poses with the learned potential PET-MAD (146 atoms): 1,956 s on 16 vCPUs (Intel Xeon).", "a search for a step's saddles with the learned potential PET-MAD (146 atoms): 4,026 s on 16 vCPUs (AMD EPYC).", "rev-vdW-DF2 search for a saddle and its ends in our DFT code, with the learned potential PET-MAD choosing the steps, 2 runs (146 atoms): 276 to 1,098 s each on 16 vCPUs (AMD EPYC).", "rev-vdW-DF2 relaxation of a slab in our DFT code (112 atoms): 90 s on 16 vCPUs (AMD EPYC).", "rev-vdW-DF2 single point on a slab in our DFT code, with a search for lower electronic states, 3 runs (112 to 146 atoms): 39 to 2,163 s each on 16 vCPUs (AMD EPYC).", "r²SCAN+rVV10 single point on a slab in our DFT code, with a search for lower electronic states, 2 runs (112 to 146 atoms): 199 to 229 s each on 16 vCPUs (AMD EPYC).", "optB88-vdW single point on a slab in our DFT code, with a search for lower electronic states, 2 runs (112 to 146 atoms): 51 to 59 s each on 16 vCPUs (AMD EPYC).", "RPBE single point on a slab in our DFT code, with a search for lower electronic states, 2 runs (112 to 146 atoms): 37 to 70 s each on 16 vCPUs (AMD EPYC, Intel Xeon).", "searches for saddles and their ends with a learned potential, and not DFT (146 atoms): 24 s on one shared H100.", "rev-vdW-DF2 force constants of an adsorbate by finite differences in our DFT code, 6 runs (146 atoms): 776 to 2,409 s each on 16 vCPUs (AMD EPYC, Intel Xeon)."]}